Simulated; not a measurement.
{"formula": "ZrCu4Al8", "space_group": "I4/mmm", "property": "electric field gradients and quadrupole couplings", "method": {"name": "r²SCAN", "program": "dft", "known_error": "In our tests on 74 crystals, 83 quadrupole couplings of various elements lay typically 10% from the measured ones, and within 25% four times in five, though small ones can be far off."}, "notes": ["The gradients are for atoms at rest. Vzz is the tensor's principal value of largest size. A coupling is the size of eQVzz/h, for the isotope's tabulated quadrupole moment Q (Stone, IAEA, INDC(NDS)-0833, 2021). A site's number counts its element's sites in the structure's order."], "caution": "Some of these results are doubtful; see the notes after them.", "structure": {"cell": {"a": 8.632, "c": 5.047}, "sites": [["Zr", "2a", 0, 0, 0], ["Cu", "8f", 0.25, 0.25, 0.25], ["Al", "8i", 0.3452, 0, 0], ["Al", "8j", 0.2845, 0.5, 0]], "relaxed_in": "r²SCAN", "starting_structure": "a calculated one from the Open Quantum Materials Database"}, "values": {"sites": {"Zr": {"Vzz_1e21_V_per_m2": -1.09, "asymmetry": 0.0, "isotope": "91Zr", "quadrupole_coupling_size_MHz": 4.64, "highest_NQR_line_MHz": 1.39}, "Cu": {"Vzz_1e21_V_per_m2": -1.96, "asymmetry": 0.4, "Vzz_axis": "towards a neighbouring Cu", "isotope": "63Cu", "quadrupole_coupling_size_MHz": 10.4, "highest_NQR_line_MHz": 5.36}, "Al1": {"Vzz_1e21_V_per_m2": 1.53, "asymmetry": 0.46, "isotope": "27Al", "quadrupole_coupling_size_MHz": 5.43, "highest_NQR_line_MHz": 1.57}, "Al2": {"Vzz_1e21_V_per_m2": 1.65, "asymmetry": 0.2, "isotope": "27Al", "quadrupole_coupling_size_MHz": 5.84, "highest_NQR_line_MHz": 1.74}}}, "ground_state": {"method": "r²SCAN", "program": "dft", "energy_above_hull_meV_per_atom": 35, "magnetic_order": "none"}, "notes_on_the_results": {"notes": ["By Löwdin's projections, Cu's d orbitals hold 9.70 electrons, and dxy + dx²−y² − (dxz + dyz)/2 − dz² is −0.03, with z along the axis of Vzz. These counts move charge from anions to cations, so they compare only between sites with like neighbours, and to about 0.03 electron. A positive imbalance makes Vzz more positive, but uneven p orbitals, which aren't counted, often outweigh it.", "At Zr, Al1 and Al2, a coarser mesh of k-points may change the gradient by up to a quarter, or by 0.04 × 10²¹ V/m² where it is small."]}, "run_times": {"this_property": ["r²SCAN single point with electric field gradients (13 atoms, 1,215 k-points): 9 s on 16 vCPUs (AMD EPYC).", "r²SCAN single point with electric field gradients (13 atoms, 500 k-points): 17 s on 4 vCPUs (AMD EPYC).", "r²SCAN single point (13 atoms, 500 k-points): 25 s on 4 vCPUs (AMD EPYC).", "Together these used 5.2 vCPU-minutes."]}}